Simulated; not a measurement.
{"formula": "Hf2ZrN", "space_group": "Cmmm", "property": "surface energy and work function", "of": {"face": "(1 0 0)", "termination": "Hf2ZrN, with Hf2ZrN at 2.43 Å beneath it as cut"}, "method": {"name": "r²SCAN on a slab", "program": "dft", "known_error": "In our r²SCAN tests, work functions were 0.2 eV too low on average and up to 0.7 (37 faces of 16 crystals), and five elements' mean surface energies within 21% of measurement; compounds' are untested."}, "notes": ["The surface stress is rough: in our test on one face of a metal, it went from 0.8 to 1.9 N/m with the mesh and the thickness.", "The cut breaks 27.5 Hf–Zr (3.26 Å), 6.9 Hf–Hf (2.91 Å) and 6.9 Zr–N (2.43 Å) bonds per nm², for the two new faces together.", "The slab is bare and stoichiometric. A learned potential (PET-OMat) chose its cut and starting positions, from which r²SCAN relaxed it. A reconstruction may have been missed, and no other thickness was tried.", "The values leave out spin–orbit coupling."], "values": {"surface_energy_J_per_m2": 1.89, "work_function_eV": 4.09, "tensile_surface_stress_averaged_over_directions_N_per_m": 3.1, "outer_atoms_move_out_from_slab_middle_A": {"Zr": -0.16, "Hf": 0.01, "N": 0.15}}, "structure": {"cell": {"a": 4.859, "b": 9.08, "c": 3.2}, "sites": [["Hf", "4i", 0, 0.1615, 0], ["Zr", "2c", 0.5, 0, 0.5], ["N", "2d", 0, 0, 0.5]], "relaxed_in": "r²SCAN", "starting_structure": "a calculated one, made by putting other elements into a structure from the Materials Project or the Crystallography Open Database and relaxing it with the learned potential PET-OMat", "slab": {"atoms": 24, "thickness_A": 14.6, "surface_cell": {"a": 3.2, "b": 9.08, "gamma": 90.0}}}, "ground_state": {"method": "r²SCAN", "program": "dft", "energy_above_hull_meV_per_atom": 6, "magnetic_order": "none"}, "run_times": {"this_property": ["The learned potential PET-OMat, first guess at the structure, which DFT may not use (4 atoms): 11 s on 4 vCPUs (Intel Xeon).", "The learned potential PET-OMat, screening and relaxations of candidate slabs, 3 runs (at most 112 atoms): from 18 s (1 face) to 90 s (13 faces) on 16 vCPUs, summing to 2.2 min.", "r²SCAN relaxation in a fixed cell, 4 runs (cell with vacuum): from 15 s (12 atoms, 96 k-points, 5 steps) to 81 s (32 atoms, 48 k-points, 5 steps) on 16 vCPUs (AMD EPYC), summing to 3.0 min.", "r²SCAN single point, 4 runs (cell with vacuum): from 19 s (12 atoms, 204 k-points) to 1.7 min (32 atoms, 102 k-points) on 16 vCPUs (AMD EPYC), summing to 3.5 min.", "r²SCAN single point, 2 runs (4 atoms): 38 s (3,060 k-points) and 38 s (2,992 k-points) on 4 vCPUs (AMD EPYC).", "r²SCAN single point, 2 runs: 33 s (8 atoms, 1,632 k-points) and 53 s (4 atoms, 2,754 k-points) on 4 vCPUs.", "Together these used 2.5 vCPU-hours.", "These runs were for 4 cuts of its faces together."]}}